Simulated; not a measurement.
{"formula": "Ni2TiIn", "space_group": "Fm-3m", "property": "relaxed structure and ground state", "method": {"name": "r²SCAN0", "program": "dft", "in_general": "The crystal is relaxed with density functional theory in a plane-wave PAW code, using r²SCAN0, a hybrid of r²SCAN with a quarter of exact exchange, with spin. DFT starts from a learned potential's guess (PET-MAD or PET-OMat) where that lies near the starting structure, and from the starting structure too where the guess goes far. A few collinear magnetic orders are tried wherever a moment survives, and the relaxation keeps the starting symmetry unless such an order lowers it. All this is at 0 K, for perfectly ordered crystals, without zero-point energy, spin–orbit coupling, a Hubbard U or long-range dispersion forces. Here r²SCAN relaxes each crystal first and searches its magnetic orders. r²SCAN0 then relaxes it again on a coarser k-mesh, and its energy is corrected to the usual mesh by the change that r²SCAN shows between the two. In HSE06, where we tested it, that leaves an error of about 2 meV per atom in an insulator, and up to 20 in a metal. Where both functionals give a crystal no moments and a gap of over 0.15 eV, and r²SCAN shows that the coarser mesh displaces its structure, that is corrected in the same way.", "caveats": ["Elemental Ni's magnetic order and energy are in doubt, since its d orbitals have several states. In our tests in HSE06, a ferromagnet of lower symmetry lay 0.05 eV per atom below the cubic one that was compared."]}, "notes": ["r²SCAN0 began from r²SCAN's result, and ran on a coarser k-mesh. Its energy is corrected to the usual mesh by the change that r²SCAN shows between the two, which in a metal leaves it uncertain by 5 to 20 meV per atom.", "Elemental Ni's magnetic order and energy are in doubt, since its d orbitals have several states. In our tests in HSE06, a ferromagnet of lower symmetry lay 0.05 eV per atom below the cubic one that was compared."], "caution": "Some of these results are doubtful; see the notes after them.", "values": {"volume_Å3_per_atom": 13.72, "density_g_per_cm3": 8.48, "band_gap_eV": 0.0, "magnetic_order": "ferromagnetic", "net_spin_moment_μB_per_formula_unit": 1.03, "largest_atomic_spin_moment_μB": 0.39}, "structure": {"cell": {"a": 6.032}, "sites": [["Ni", "8c", 0.25, 0.25, 0.25], ["Ti", "4a", 0, 0, 0], ["In", "4b", 0.5, 0.5, 0.5]], "relaxed_in": "r²SCAN0", "starting_structure": "a calculated one from the Materials Project", "before_relaxation": {"space_group": "Fm-3m", "cell": {"a": 6.126}, "sites": [["Ni", "8c", 0.25, 0.25, 0.25], ["Ti", "4a", 0, 0, 0], ["In", "4b", 0.5, 0.5, 0.5]]}}, "notes_on_the_results": {"notes": ["Relaxed Ni₂TiIn: space group Fm-3m, 4 atoms in the primitive cell, 13.72 Å³ per atom, 8.48 g/cm³", "Neighbours: Ni has 4 Ti at 2.61 Å, 4 In at 2.61 Å and 6 Ni at 3.02 Å. Ti has 8 Ni at 2.61 Å and 6 In at 3.02 Å. In has 8 Ni at 2.61 Å and 6 Ti at 3.02 Å.", "Formation energy: −0.319 eV per atom, from fcc Ni (space group Fm-3m, antiferromagnetic in the lowest state that our search found in r²SCAN0, unlike the real metal), ω-Ti (space group P6/mmm; r²SCAN0 puts this form 25 meV per atom lower than hcp Ti) and tetragonal In (space group I4/mmm).", "Magnetism: ferromagnetic, with a net moment of 1.03 μB per formula unit (μ₀M = 0.219 T). The moments within atomic spheres, whose radii are about 0.4 of each atom's shortest bond and so grow with it, are Ni 0.28, Ti 0.39 μB. r²SCAN gives smaller moments or none. These came from a start with parallel high spins in r²SCAN0, which ended 11 meV per atom below its run from r²SCAN's state, before any atom moved. Opposed spins of that size weren't tried, so they may lie lower.", "The d or f electrons can settle in several states. Started with a U on them, they end 11 meV per atom lower than from the usual start, before r²SCAN0 moves any atom, and that state is given. The U itself isn't in the result. In a metal so small a difference may come from the coarse k-mesh, so the other state may be the lower. In a magnetic alloy or element, r²SCAN0 has several states of the d orbitals, and one of lower symmetry may lie below this one. In our tests in HSE06 one did in four of eight such metals, by 0.04 to 0.21 eV per atom.", "r²SCAN had relaxed the crystal to 13.95 Å³ per atom.", "Band gap (r²SCAN0): none, so it is a metal."], "on_the_method": {"caveats": ["The U itself isn't in the result. In a metal so small a difference may come from the coarse k-mesh, so the other state may be the lower. In a magnetic alloy or element, r²SCAN0 has several states of the d orbitals, and one of lower symmetry may lie below this one. In our tests in HSE06 one did in four of eight such metals, by 0.04 to 0.21 eV per atom."]}}, "run_times": {"this_calculation": ["r²SCAN single point, 20 runs: from 3 s (4 atoms, 8×8×8 k-mesh, light settings) to 17 s (8 atoms, 256 k-points, spin-polarised, light settings) on 4 vCPUs, summing to 2.4 min.", "r²SCAN single point (8 atoms, 256 k-points, spin-polarised, light settings): 3 s on 16 vCPUs (AMD EPYC).", "r²SCAN relaxation (4 atoms, 9×9×9 k-mesh, 5 steps): 9 s on 4 vCPUs (Intel Xeon Platinum 8259CL).", "r²SCAN relaxation (4 atoms, 16×16×16 k-mesh, 2 steps): 7 s on 16 vCPUs (Intel Xeon).", "r²SCAN0 single point, 3 runs (4 atoms, 7×7×7 k-mesh): from 26 s to 3.3 min (spin-polarised) on 16 vCPUs (Intel Xeon), summing to 6.6 min.", "r²SCAN0 relaxation, 2 runs (4 atoms, 7×7×7 k-mesh, 4 steps): 3.2 min and 4.7 min (spin-polarised) on 16 vCPUs (Intel Xeon).", "Together these used 4.1 vCPU-hours."]}}